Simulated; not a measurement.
{"film": "amorphous Zr₂Al₂O₇", "guest": "Mn", "method": "Plane-wave PAW DFT in our DFT code, at Γ, in fixed periodic cells with one added atom of the guest. Many starts were proposed by a learned potential, and r²SCAN found every structure here, with a cutoff of 330 eV, coarse grids and a held total spin. Energies are single points at those structures, with a free spin and the program's search for lower electronic states, in r²SCAN, r²SCAN+rVV10 and PBEsol at 570 eV, and in HSE06 and DD-PBE0 at 510 eV. (The cutoffs are smooth, and the program's warnings quote their upper ends, 10% higher.) Another method may prefer another site, spin or path than r²SCAN's. DD-PBE0 is PBE0 with 1/ε∞ of exact exchange, here 0.26. A full shell with a wide gap was tested for a magnetic state only in r²SCAN. There is no spin–orbit coupling, and no thermal or zero-point term. A cell's highest filled and lowest empty Kohn–Sham levels are given where they lie at the guest, shifted for its images, which can put them outside the gap.", "cells": "The film is modelled by 6 periodic cells, with no surface, which were chosen from 8 for a low energy and a wide gap. First the learned potential PET-MAD-S 1.6 quenched them from the melt at a median rate of about 60 K/ps, with springs to keep hot anions from pairing. r²SCAN, in an earlier build of our DFT code, then aged each by keeping whichever of over 100 local disturbances lowered it, and r²SCAN+rVV10 relaxed it to zero stress. This record uses 2 of them.", "check_against_measurements": "We found no measured energy of solution or charge level to check these against. Ten ions' bonds in silica, two silicate glasses and As₂Se₃ were a mean of 3.7% from those in X-ray absorption, and mostly too long, which missed our mark of 3%. The measured ions have compensating charges nearby, which these lack, and six are in a glass of another composition.", "known_errors": "Cells scatter by a median 0.14 eV, and in 10 trials another seed's first search moved the stablest energy by a mean of 0.15 eV (each about 6% of a typical one), and at worst by 0.65 eV. In cells four times as large, 9 energies at charge +1 moved by a mean of 0.02 eV (about 1%), 16 at +2 by 0.10 eV (2%), and 10 at higher charges by 0.25 eV (5%), and at worst by 0.53 eV. About a tenth of charged sites have a potential that is centred away from the guest, and can be further off. VASP's r²SCAN, at the same structures, differed from 21 energies of solution by a mean of 0.04 eV (1.5%). A search twice as hard found a site over 0.1 eV lower for 16 of 81 charges, and ended that much higher for 3. Real films have rarer and deeper sites, and other defects, than a few small cells do, and their density may differ.", "film_alone": {"atoms_in_a_cell": {"Al": 20, "O": 70, "Zr": 20}, "density_g_per_cm3": 4.74, "r²SCAN_permittivity_at_Γ_as_a_median_of_three_cells": {"static": 15.85, "optical": 3.91}, "gap_at_Γ_eV": {"r²SCAN": 4.27, "r²SCAN+rVV10": 4.26, "PBEsol": 3.74, "HSE06": 5.4, "DD-PBE0": 6.26}}, "definitions": "An energy of solution is that of moving one atom from its own crystal (Mn started in its antiferromagnetic tetragonal (γ) form, which in r²SCAN and r²SCAN+rVV10 slides to bcc, relaxed in each semilocal method on a dense mesh), or from the vacuum, to the lowest site found in a cell. Any electrons go to or from the middle of that method's gap. A real contact sets another Fermi level, and each eV higher adds the charge × 1 eV, so a negative energy needn't mean that the metal dissolves. A charge is the whole cell's, and needn't be the guest's oxidation state. Its images are corrected by Kumagai and Oba's scheme. Charges from 0 to +4 were tried. A learned potential relaxed over 100 starts in a cell, in its voids and its bonds, and at each charge r²SCAN relaxed the lowest few and some others. In cell 1 r²SCAN also started from low sites found there for Ru, Co and W. In cell 2 r²SCAN also started from low sites found there for Ti and Sn. The guest replaces no atom, so a slow reaction with the film could end lower. A charge has values only if r²SCAN leaves no loose electron, hole or spin in the film in at least half of the cells, though the film's own bonds may take up or give a pair of electrons. A level under 0 or over the gap lies in a band. Two of the film's atoms count as bonded up to 0.33 Å over their covalent radii's sum, unless both are Si, Ge, B or P and they share two or more N, O or C neighbours. A bond is listed as broken or made only if their distance also changes by over 0.5 Å, and a metal's contacts with metals, Si or Ge aren't listed.", "stablest_charge_at_mid-gap": {"r²SCAN": "+2", "r²SCAN+rVV10": "+2", "PBEsol": "+2", "HSE06": "+2", "DD-PBE0": "+2"}, "its_mean_energy_of_solution_eV": {"from_its_crystal": {"r²SCAN": -0.74, "r²SCAN+rVV10": -0.9, "PBEsol": 0.27}, "from_the_free_atom": {"r²SCAN": -3.96, "r²SCAN+rVV10": -4.35, "PBEsol": -4.28, "HSE06": -3.88, "DD-PBE0": -3.95}}, "references'_moments_μB": {"the_free_atom": 5.0, "an_atom_of_its_crystal": {"r²SCAN": 3.7, "r²SCAN+rVV10": 3.7, "PBEsol": 0.9}}, "mean_charge_levels_over_the_valence_edge_eV": {"r²SCAN": {"+4/+3": 0.92, "+3/+2": 1.61, "+2/+1": 3.26}, "r²SCAN+rVV10": {"+4/+3": 0.91, "+3/+2": 1.61, "+2/+1": 3.23}, "PBEsol": {"+4/+3": 0.97, "+3/+2": 1.7, "+2/+1": 2.82}, "HSE06": {"+4/+3": 1.16, "+3/+2": 1.98, "+2/+1": 4.26}, "DD-PBE0": {"+4/+3": 1.57, "+3/+2": 2.4, "+2/+1": 4.73}}, "methods_agree_on": {"the_stablest_charge": true, "the_sign_from_its_crystal": false, "the_sign_from_the_free_atom": true}, "by_charge": {"+1": {"mean_from_its_crystal_eV": {"r²SCAN": 0.39, "r²SCAN+rVV10": 0.21, "PBEsol": 1.22}, "mean_from_the_free_atom_eV": {"r²SCAN": -2.84, "r²SCAN+rVV10": -3.25, "PBEsol": -3.33, "HSE06": -2.32, "DD-PBE0": -2.35}, "r²SCAN_lowest_sites": {"cell 1": {"from_its_crystal_eV": 0.8, "charge_correction_in_that_eV": 0.11, "film's_bonds_changed": {"broken": {"Zr–O": 3}, "made": {"Al–O": 1, "Zr–O": 3}}, "neighbours_Å": "O 2.01, O 2.02, O 2.16, O 2.18, O 2.20, O 2.61, Al 2.67", "guest's_Bader_charge_e": 1.03, "cell's_moment_μB": 4.0, "guest's_Hirshfeld_moment_μB": 3.91, "highest_filled_level": {"over_the_film's_valence_edge_eV": 2.46, "share_on_the_guest": 0.38}, "atoms_within_3.6_Å_of_the_guest_xyz": "O 1.75 -0.83 -0.54; O 0.04 0.06 2.02; O 0.27 1.19 -1.77; O -0.54 -1.24 -1.70; O -1.33 1.75 0.20; O 1.38 2.17 0.41; Al -2.66 0.20 0.02; Zr -1.40 -1.64 1.97; Zr 2.41 1.25 -1.14; Al -0.97 0.25 -2.81; O -2.47 0.21 1.87; Zr -1.10 1.97 2.22; Al 1.43 -0.61 2.84; O -2.70 0.33 -1.83; Zr -0.13 3.11 -1.11; O -2.81 -1.76 0.25; Zr 1.44 -1.78 -2.42; Zr -1.40 -2.95 -1.04; O -0.58 -3.29 0.81"}, "cell 2": {"from_its_crystal_eV": -0.03, "charge_correction_in_that_eV": 0.15, "film's_bonds_changed": {"broken": {"Zr–O": 3}, "made": {"Al–O": 1, "Zr–O": 3}}, "neighbours_Å": "O 2.05, O 2.08, O 2.08, O 2.08", "guest's_Bader_charge_e": 1.49, "cell's_moment_μB": 6.0, "guest's_Hirshfeld_moment_μB": 4.48, "atoms_within_3.6_Å_of_the_guest_xyz": "O -0.86 1.22 1.40; O 0.47 1.83 -0.87; O -1.78 -1.04 -0.23; O 1.27 -1.64 0.12; O -0.25 0.38 -2.79; Al -0.26 2.75 0.70; O -0.35 -1.19 2.68; Zr 1.15 -2.14 -1.97; Al -3.21 0.03 -0.37; O 2.32 -0.45 -2.23; O 2.40 -0.29 2.23; Zr -1.98 0.12 2.65; Al 2.89 -1.35 0.96; O 3.09 1.28 0.18; O -2.72 1.24 -1.55; O 1.52 2.92 1.08; Al 1.45 0.99 -3.00; Zr -1.14 2.34 -2.31; Al 2.23 2.74 -0.61"}}}, "+2": {"mean_from_its_crystal_eV": {"r²SCAN": -0.74, "r²SCAN+rVV10": -0.9, "PBEsol": 0.27}, "mean_from_the_free_atom_eV": {"r²SCAN": -3.96, "r²SCAN+rVV10": -4.35, "PBEsol": -4.28, "HSE06": -3.88, "DD-PBE0": -3.95}, "r²SCAN_lowest_sites": {"cell 1": {"from_its_crystal_eV": -0.18, "charge_correction_in_that_eV": 0.45, "film's_bonds_changed": {"broken": {"Zr–O": 3}, "made": {"Al–O": 1, "Zr–O": 2}}, "neighbours_Å": "O 1.99, O 2.06, O 2.10, O 2.21, O 2.23, O 2.37, O 2.60", "guest's_Bader_charge_e": 1.47, "cell's_moment_μB": 5.0, "guest's_Hirshfeld_moment_μB": 4.35, "highest_filled_level": {"over_the_film's_valence_edge_eV": 1.29, "share_on_the_guest": 0.61}, "atoms_within_3.6_Å_of_the_guest_xyz": "O 1.76 -0.78 -0.47; O 0.02 0.03 2.06; O 0.29 1.22 -1.68; O -1.32 1.75 0.30; O -0.41 -1.26 -1.80; O -1.99 -1.26 0.17; O 1.37 2.15 0.51; Al -2.63 0.45 0.09; Al -0.91 0.29 -2.77; Zr 2.43 1.30 -1.04; Zr -1.40 -1.63 2.14; O -2.49 0.25 1.99; O -2.68 0.43 -1.76; Zr -1.11 1.98 2.35; Al 1.43 -0.59 2.91; Zr -0.12 3.15 -1.03; Zr -1.23 -2.92 -1.00; Zr 1.55 -1.73 -2.40; O -0.60 -3.29 0.93"}, "cell 2": {"from_its_crystal_eV": -1.3, "charge_correction_in_that_eV": 0.41, "film's_bonds_changed": {"broken": {"Zr–O": 3}, "made": {"Al–O": 1, "Zr–O": 3}}, "neighbours_Å": "O 2.06, O 2.07, O 2.07, O 2.09", "guest's_Bader_charge_e": 1.5, "cell's_moment_μB": 5.0, "guest's_Hirshfeld_moment_μB": 4.48, "highest_filled_level": {"over_the_film's_valence_edge_eV": 0.84, "share_on_the_guest": 0.59}, "atoms_within_3.6_Å_of_the_guest_xyz": "O -1.77 -1.04 -0.17; O -0.83 1.21 1.46; O 0.51 1.84 -0.80; O 1.29 -1.64 0.17; O -0.22 0.36 -2.67; Al -0.22 2.75 0.79; O -0.30 -1.20 2.77; Zr 1.23 -2.17 -1.92; Al -3.19 0.04 -0.28; O 2.37 -0.47 -2.18; O -2.69 1.25 -1.47; O 3.08 1.24 0.26; Al 2.90 -1.31 1.02; Zr -1.94 0.11 2.72; Al 1.47 0.99 -2.89; O 2.46 -0.30 2.34; Zr -1.11 2.34 -2.23; O 1.56 2.93 1.17; O -0.60 -2.11 -2.81; Al 2.25 2.72 -0.53"}}}, "+3": {"mean_from_its_crystal_eV": {"r²SCAN": -0.21, "r²SCAN+rVV10": -0.38, "PBEsol": 0.44}, "mean_from_the_free_atom_eV": {"r²SCAN": -3.44, "r²SCAN+rVV10": -3.83, "PBEsol": -4.11, "HSE06": -3.16, "DD-PBE0": -3.21}, "r²SCAN_lowest_sites": {"cell 1": {"from_its_crystal_eV": 0.16, "charge_correction_in_that_eV": 0.95, "film's_bonds_changed": {"broken": {"Zr–O": 3}, "made": {"Al–O": 1, "Zr–O": 2}}, "neighbours_Å": "O 1.89, O 1.89, O 1.90, O 1.90, O 2.15, O 2.49", "guest's_Bader_charge_e": 1.75, "cell's_moment_μB": 4.0, "guest's_Hirshfeld_moment_μB": 3.52, "highest_filled_level": {"over_the_film's_valence_edge_eV": -0.11, "share_on_the_guest": 0.48}, "lowest_empty_level": {"over_the_film's_valence_edge_eV": 2.19, "share_on_the_guest": 0.55}, "atoms_within_3.6_Å_of_the_guest_xyz": "O -0.14 -0.41 1.83; O 1.49 -1.06 -0.47; O 0.09 0.79 -1.72; O -1.45 1.22 0.21; O 1.21 1.75 0.36; O -0.68 -1.62 -1.77; Zr 2.34 0.95 -1.25; Al -2.85 -0.08 0.01; Al -1.17 -0.14 -2.82; Zr -0.28 2.83 -1.18; Zr -1.36 1.59 2.31; O -2.53 -1.86 0.14; Al 1.22 -1.03 2.81; O -2.65 -0.16 1.91; Zr -1.63 -2.06 2.02; O -2.90 0.00 -1.84; Zr 1.25 -2.12 -2.43; O 2.43 0.26 2.48"}, "cell 2": {"from_its_crystal_eV": -0.59, "charge_correction_in_that_eV": 0.9, "film's_bonds_changed": {"broken": {"Al–O": 1, "Zr–O": 3}, "made": {"Al–O": 1, "Zr–O": 3}}, "neighbours_Å": "O 1.89, O 1.93, O 1.93, O 1.94, O 2.33", "guest's_Bader_charge_e": 1.77, "cell's_moment_μB": 4.0, "guest's_Hirshfeld_moment_μB": 3.63, "lowest_empty_level": {"over_the_film's_valence_edge_eV": 2.0, "share_on_the_guest": 0.55}, "atoms_within_3.6_Å_of_the_guest_xyz": "O 0.72 1.68 -0.45; O -0.54 0.91 1.61; O -1.50 -1.20 0.16; O 0.30 -0.21 -1.91; O 1.48 -1.74 0.43; Al 0.04 2.56 1.12; O -2.38 1.02 -1.14; Al -2.97 -0.14 0.05; Zr -0.92 2.25 -1.92; Zr 1.40 -2.25 -1.62; Al 1.78 0.73 -2.51; O -0.04 -1.45 3.07; Zr -1.68 -0.16 3.01; O 2.80 -0.69 -1.91; O 3.33 1.04 0.58; O -0.40 -2.39 -2.60; O -0.92 3.46 -0.15"}}}, "+4": {"mean_from_its_crystal_eV": {"r²SCAN": 1.0, "r²SCAN+rVV10": 0.84, "PBEsol": 1.35}, "mean_from_the_free_atom_eV": {"r²SCAN": -2.23, "r²SCAN+rVV10": -2.62, "PBEsol": -3.21, "HSE06": -1.62, "DD-PBE0": -1.65}, "r²SCAN_lowest_sites": {"cell 1": {"from_its_crystal_eV": 1.46, "charge_correction_in_that_eV": 1.62, "film's_bonds_changed": {"broken": {"Zr–O": 1}, "made": {"Al–O": 1, "Zr–O": 1}}, "neighbours_Å": "O 1.81, O 1.86, O 1.88, O 1.90, O 1.97, O 2.02", "guest's_Bader_charge_e": 1.95, "cell's_moment_μB": 3.0, "guest's_Hirshfeld_moment_μB": 2.67, "lowest_empty_level": {"over_the_film's_valence_edge_eV": 1.37, "share_on_the_guest": 0.55}, "atoms_within_3.6_Å_of_the_guest_xyz": "O -1.72 -0.56 -0.13; O -0.23 0.49 -1.78; O 0.01 -0.51 1.81; O 1.01 -1.57 -0.35; O 1.73 0.87 -0.38; O -0.38 1.82 0.80; Al 0.90 -2.01 1.40; Al 0.40 1.31 2.40; Zr 0.35 2.50 -1.34; Zr -2.28 0.63 -2.01; O 2.14 1.00 2.21; Zr 3.03 -0.80 -1.09; Zr -2.17 -2.11 1.44; O -1.73 2.58 -1.30; O -0.33 -3.17 1.42; O -0.30 -1.89 -2.96"}, "cell 2": {"from_its_crystal_eV": 0.54, "charge_correction_in_that_eV": 1.34, "film's_bonds_changed": {"broken": {"Al–O": 2, "Zr–O": 8}, "made": {"Al–O": 3, "Zr–O": 8}}, "neighbours_Å": "O 1.84, O 1.86, O 1.92, O 1.92, O 1.96, O 2.10", "guest's_Bader_charge_e": 2.02, "cell's_moment_μB": 3.0, "guest's_Hirshfeld_moment_μB": 2.75, "lowest_empty_level": {"over_the_film's_valence_edge_eV": 1.21, "share_on_the_guest": 0.55}, "atoms_within_3.6_Å_of_the_guest_xyz": "O 0.90 1.05 -1.22; O -1.28 1.28 0.45; O 1.01 0.31 1.60; O -0.71 -1.43 1.07; O 1.52 -1.17 -0.37; O -1.41 -0.14 -1.55; Al -2.50 1.08 -0.83; Zr 0.58 -2.91 0.44; Zr 2.71 0.12 -1.85; Zr 0.20 -1.15 3.17; Zr 3.10 -0.76 1.17; Al 1.14 2.64 -1.91; O 3.21 1.20 0.42; Zr -1.79 1.98 2.29; Al -1.30 -0.67 -3.22; Zr 1.92 2.14 2.10"}}}}, "charges_with_no_value": {"0": "In r²SCAN an electron lies in the film, away from the guest, in most or all of the cells."}, "doubts": ["Some of these results are doubtful; see the notes after them."], "notes_on_the_results": {"doubts": ["At charge +1 in cell 2, in r²SCAN, r²SCAN+rVV10, PBEsol, HSE06 and DD-PBE0, an electron lies in the film, away from the guest."]}, "run_times": ["the guest's starting places, by geometry alone, 2 runs: 7 to 10 s each on 4 vCPUs (AMD EPYC 9755).", "relaxations with a learned potential, and not DFT, 20 runs (111 atoms): 6 to 25 s each on one shared H100.", "relaxations at each charge, in r²SCAN at the searches' cutoff, in our DFT code, 2 runs (111 atoms): 189 to 255 s each on one H100.", "relaxations at each charge, in r²SCAN at the searches' cutoff, in our DFT code, 8 runs (111 atoms): 565 to 2,233 s each on 4 vCPUs (AMD EPYC 9755).", "single points in r²SCAN, then r²SCAN+rVV10, then PBEsol, with the search for lower states, in our DFT code, 10 runs (110 to 111 atoms): 90 to 702 s each on 8 vCPUs (AMD EPYC, AMD EPYC 9755).", "single points in HSE06, then DD-PBE0, with the search for lower states, in our DFT code, 2 runs (110 atoms): 14 to 20 s each on one H200.", "relaxations of the film with the guest taken out, in r²SCAN at the searches' cutoff, in our DFT code, 3 runs (110 atoms): 204 to 345 s each on 4 vCPUs (AMD EPYC 9755).", "single points in r²SCAN, with the search for lower states, in our DFT code, 3 runs (110 atoms): 192 to 286 s each on 8 vCPUs (AMD EPYC 9755).", "single points in HSE06, then DD-PBE0, with the search for lower states, in our DFT code, 8 runs (111 atoms): 27 to 45 s each on one H100.", "the free atom in r²SCAN, in our DFT code (1 atoms): 28 s on 8 vCPUs (AMD EPYC).", "the free atom in r²SCAN+rVV10, in our DFT code (1 atoms): 37 s on 8 vCPUs (AMD EPYC).", "the free atom in PBEsol, in our DFT code (1 atoms): 21 s on 8 vCPUs (AMD EPYC).", "the free atom in HSE06, in our DFT code (1 atoms): 31 s on 8 vCPUs (AMD EPYC).", "the free atom in DD-PBE0, in our DFT code (1 atoms): 40 s on 8 vCPUs (AMD EPYC 9755).", "the guest's own crystal, relaxed in r²SCAN, in our DFT code (2 atoms): 22 s on 8 vCPUs (AMD EPYC).", "the guest's own crystal, relaxed in r²SCAN+rVV10, in our DFT code (2 atoms): 30 s on 8 vCPUs (AMD EPYC).", "the guest's own crystal, relaxed in PBEsol, in our DFT code (2 atoms): 14 s on 8 vCPUs (AMD EPYC)."]}